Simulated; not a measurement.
{"formula": "C6H4Ag2N4", "space_group": "P2_1/c", "property": "Seebeck coefficient against doping and temperature", "of": {"carriers": "holes"}, "method": {"name": "Boltzmann equation at a constant relaxation time, on HSE06's bands with spin–orbit coupling, as our own script fitted them to its levels and r²SCAN's", "program": "The DFT code and BoltzTraP2 26.3.1", "known_error": "In our only tests with gaps over 1 eV in r²SCAN, on three oxides and TiCoSb, whose gaps reach 2.2 eV, it fell short of all 14 measured coefficients, typically by a third. Our checks add no k-points between the lines that a note describes, so a value can occasionally be off by several times what they show, above all where many bands cross near an edge, as in a supercell."}, "notes": ["Each mass is that of one parabolic band with as many holes and the same conductivity or Seebeck coefficient.", "The values without an axis are for grains of all orientations side by side. In so low a symmetry the axes are the conductivity's principal ones, which are found anew at each doping and temperature.", "While one sign of carrier conducts, the coefficient depends on how the relaxation time changes with energy, and not on its length. The second set of values has scattering in proportion to the density of states, which in doped crystals missed measurements by more, nearly always falling short, and sometimes had the wrong sign.", "Doping only moves the Fermi level in the static crystal's bands, which is crude at 10²¹ per cm³. Phonon drag and polarons are left out, and whether the crystal can be so doped or so heated isn't calculated.", "The remaining notes are on the crystal's structure and ground state.", "The gap in r²SCAN+rVV10 is typically 20 to 30% too narrow, by our tests."], "caution": "Some of these results are doubtful; see the notes after them.", "structure": {"cell": {"a": 9.219, "b": 5.919, "c": 6.381, "beta": 95.72}, "sites": [["Ag", "4e", 0.0027, 0.1963, 0.1777], ["C", "4e", 0.3305, 0.6938, 0.9821], ["C", "4e", 0.3353, 0.15, 0.3497], ["C", "4e", 0.424, 0.5106, 0.9605], ["N", "4e", 0.197, 0.6445, 0.8921], ["N", "4e", 0.2001, 0.0671, 0.3085], ["H", "4e", 0.3526, 0.6448, 0.5572], ["H", "4e", 0.3611, 0.1823, 0.7984]], "relaxed_in": "r²SCAN+rVV10", "starting_structure": "a measured one from the Crystallography Open Database"}, "values": {"net_doping_per_cm3": [1e+18, 1e+19, 1e+20, 1e+21], "seebeck_coefficient_microvolt_per_K": {"300 K": [636, 438, 245, 86], "600 K": [746, 548, 352, 177], "900 K": [805, 607, 410, 221]}, "seebeck_coefficient_with_scattering_by_density_of_states_microvolt_per_K": {"300 K": [579, 382, 190, 16], "600 K": [684, 486, 290, 127], "900 K": [769, 571, 375, 203]}, "seebeck_coefficient_by_axis_microvolt_per_K": {"best conducting": {"300 K": [628, 430, 236, null], "600 K": [750, 551, 356, 188], "900 K": [810, 612, 415, 227]}, "second": {"300 K": [639, 441, 247, 76], "600 K": [725, 527, 330, 145], "900 K": [781, 583, 385, 197]}, "third": {"300 K": [667, 469, 275, 123], "600 K": [783, 584, 388, 205], "900 K": [832, 633, 436, 242]}}, "conductivity_over_relaxation_time_1e18_per_ohm_m_s": {"300 K": [0.0095, 0.095, 0.92, 6.4], "600 K": [0.0064, 0.064, 0.63, 5.3], "900 K": [0.0052, 0.052, 0.52, 4.8]}, "conductivity_over_relaxation_time_by_axis_1e18_per_ohm_m_s": {"best conducting": {"300 K": [0.015, 0.15, 1.4, 9.0], "600 K": [0.0097, 0.097, 0.95, 8.0], "900 K": [0.0081, 0.081, 0.8, 7.5]}, "second": {"300 K": [0.011, 0.1, 1.0, 7.3], "600 K": [0.0067, 0.067, 0.65, 5.2], "900 K": [0.0048, 0.048, 0.47, 4.1]}, "third": {"300 K": [0.0032, 0.032, 0.32, 2.9], "600 K": [0.0029, 0.029, 0.28, 2.7], "900 K": [0.0027, 0.027, 0.27, 2.6]}}, "fermi_level_below_the_valence_band_top_eV": {"300 K": [-0.13, -0.07, 0.0, 0.09], "600 K": [-0.33, -0.21, -0.09, 0.05], "900 K": [-0.55, -0.37, -0.19, 0.01]}, "conductivity_mass_in_electron_masses": {"300 K": [3.0, 3.0, 3.1, 4.4], "600 K": [4.4, 4.4, 4.5, 5.3], "900 K": [5.4, 5.4, 5.5, 5.9]}, "seebeck_mass_in_electron_masses": {"300 K": [3.0, 3.0, 3.0, 3.0], "600 K": [3.5, 3.5, 3.6, 3.9], "900 K": [3.7, 3.7, 3.7, 3.8]}, "highest_power_factor_over_relaxation_time_1e10_W_per_m_K2_s": {"300 K": 6.5, "600 K": 17, "900 K": 23}, "doping_at_that_power_factor_per_cm3": {"300 K": 3e+20, "600 K": 1e+21, "900 K": 1e+21}, "seebeck_coefficient_at_that_power_factor_microvolt_per_K": {"300 K": 169, "600 K": 177, "900 K": 221}, "gap_of_these_bands_eV": 3.41}, "ground_state": {"method": "r²SCAN+rVV10", "program": "dft", "energy_above_hull_meV_per_atom": 310, "magnetic_order": "none"}, "notes_on_the_results": {"notes": ["The bands are r²SCAN's, corrected by a fit to HSE06's own levels at 48 k-points. Near the edges the fit misses a point that is left out of it by about 11 meV, on average.", "The bands have a gap of 3.41 eV, against a gap of 2.82 eV in r²SCAN with spin–orbit coupling.", "Within 0.3 eV of their top, the valence bands have maxima at Γ (one valley) and at the zone-boundary point k = (0.5, 0.5, 0) (one valley, 0.17 eV lower). Here k is in the reciprocal axes of the conventional cell. Valleys with a barrier of under 15 meV between them count as one. Where two bands cross, the interpolation can make the crossing look like a valley.", "The sums count the calculated bands' states within 1.2 eV of the band edges, with BoltzTraP2's limit on the Fermi function's argument (fd._FD_XMAX) set to 60. For the second set, our script finds the mean squared velocity at each energy in bins of 0.005 meV, on up to eight randomly shifted k-meshes.", "BoltzTraP2 interpolated the bands from 514 k-points that symmetry leaves distinct, and misses further points near the edges by about 1 meV. The crystal's lattice planes lie up to 9.2 Å apart, so each k-point near a band edge was put on a line of 12 across the zone, at right angles to those planes. As a check, the sums were repeated with lines of half as many, and with a Fourier series that is smoother from one line to the next, each time with other random shifts. That changes the given tables of Seebeck coefficients and conductivities by 5% or less, with a coefficient's size taken as at least 86 μV/K and at most 500. Any that it changes by over 5%, or doesn't give, is null, as is an axis's coefficient wherever its conductivity is. So is any mass or power factor that rests on one, or itself changes by over 10%, or whose best doping isn't settled.", "The highest power factor is sought among the dopings of 10¹⁷ to 10²¹ per cm³ that give the coefficient the carriers' own sign, and leave the Fermi level within 0.5 eV of the gap. At 600 and 900 K it is still rising at one of those limits.", "The remaining notes are on the crystal's structure and ground state.", "Its volume ends 6% smaller than in the measured structure from which it began. The calculation leaves out thermal and zero-point expansion."]}, "run_times": {"this_property": ["r²SCAN single point (32 atoms, 24 k-points): 12 s on 4 vCPUs (AMD EPYC).", "r²SCAN single point (32 atoms, 120 k-points): 12 s on 16 vCPUs (AMD EPYC).", "r²SCAN single point with band energies, 2 runs (32 atoms, 24 k-points): 6 s (bands at 15 k-points) and 12 s (bands at 85 k-points) on 16 vCPUs (AMD EPYC).", "r²SCAN single point with band energies (32 atoms, 24 k-points, bands at 10 k-points): 14 s on 4 vCPUs (AMD EPYC).", "r²SCAN+SOC single point with band energies, 6 runs (32 atoms, 24 k-points): from 9 s (bands at 6 k-points) to 66 s (bands at 81 k-points) on 16 vCPUs, summing to 3.2 min.", "Gaussian-process model of a hybrid's correction to the bands, 4 runs: 1 to 2 s each on 4 vCPUs (Intel Xeon), summing to 5 s.", "HSE06+SOC single point with band energies, 4 runs (32 atoms, 12 k-points, light settings): from 1.7 min (bands at 9 k-points) to 3.2 min (bands at 12 k-points) on 32 vCPUs (Intel Xeon), summing to 8.8 min.", "r²SCAN+SOC single point with band energies, 5 runs (32 atoms, 24 k-points): from 54 s (bands at 72 k-points) to 3.0 min (bands at 71 k-points) on 16 vCPUs (Intel Xeon), summing to 9.4 min.", "BoltzTraP2, band interpolation and Boltzmann transport, 3 runs (32 atoms, 9 bands): from 13 s to 17 s (both of those: 514 irreducible k-points) on 4 vCPUs (AMD EPYC), summing to 45 s.", "BoltzTraP2, band interpolation and search for valleys (32 atoms, 9 bands, 161 irreducible k-points): 3 s on 4 vCPUs (AMD EPYC).", "Together these used 8.3 vCPU-hours."]}}